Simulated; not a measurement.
{"formula": "HfV2F8", "space_group": "C2/m", "property": "band gap", "method": {"name": "HSE06, without phonons or spin–orbit coupling, but for the values that name the coupling", "program": "dft", "known_error": "In our tests on 44 magnetic insulators of 3d metals, HSE06 missed the measured gap, mostly an edge of absorption, by 0.7 eV on average, and was usually too wide."}, "notes": ["Excitations within a partly filled d shell can absorb light far below this gap.", "That is with the moments along c, and is only an estimate, since a magnet's band edges may be other states in the two methods.", "Coordinates of k are in the reciprocal axes of the conventional cell.", "The remaining notes are on the crystal's structure and ground state.", "r²SCAN+U can choose the wrong magnetic order, or give one to a crystal that really has none."], "values": {"band_gap_eV": 3.69, "gap_type": "indirect", "valence_top_at": "zone-boundary point k = (0, 0, 0.5)", "conduction_bottom_at": "Γ", "least_direct_gap_eV": 3.84, "least_direct_gap_at": "zone-boundary point k = (1, 0, 0)", "band_gap_with_spin_orbit_eV": 3.66, "sizes_of_the_largest_moments_within_atomic_spheres_μB": {"V": 2.27}}, "structure": {"cell": {"a": 9.569, "b": 7.087, "c": 4.289, "beta": 93.86}, "sites": [["Hf", "2a", 0, 0, 0], ["V", "4i", 0.3823, 0, 0.7372], ["F", "4i", 0.1667, 0, 0.7446], ["F", "4i", 0.3998, 0, 0.2404], ["F", "8j", 0.0986, 0.2075, 0.246]], "relaxed_in": "r²SCAN+U (U = 1 eV on V)", "starting_structure": "a calculated one from the Alexandria database"}, "ground_state": {"method": "r²SCAN+U", "program": "dft", "energy_above_hull_meV_per_atom": 58, "band_gap_eV": 2.62, "band_gap_with_spin_orbit_eV": 2.59, "magnetic_order": "antiferromagnetic"}, "notes_on_the_results": {"notes": ["The gap with spin–orbit coupling is HSE06's, less the 0.03 eV that the coupling takes from the gap in r²SCAN+U on this structure."]}, "run_times": {"this_property": ["HSE06 single point with band energies (11 atoms, 50 k-points, bands at 5 k-points, spin-polarised): 35 s on 16 vCPUs (AMD EPYC)."]}}